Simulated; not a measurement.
{"formula": "Mn9Au31", "space_group": "P4/m", "property": "magnetocrystalline anisotropy and orbital moments", "method": {"name": "r²SCAN with spin–orbit coupling, in the projected form, by second variation, summed by tetrahedra, without the spins' canting", "program": "dft", "known_error": "On 20 ferromagnetic metals in our tests, given their measured structures and orders, it had the measured easy direction for 16 and the anisotropy constant within a factor of two for 10, but another order can reverse its sign. r²SCAN has no unique form for spins that can tilt. On 60 random magnets with small cells, in the DFT code but with smearing, older PAW data and coarser k-meshes, the spin–orbit part in its multicollinear form, which we trust less, differed from the projected form's by a median of 21%, and had the other sign for 6."}, "notes": ["With so heavy an element, second variation can be a third off a self-consistent result.", "The anisotropy is for 0 K, and includes the dipolar energy. We haven't tested the orbital moments against measurements.", "The remaining notes are on the crystal's structure and ground state.", "r²SCAN can give a metal moments that are too large, or that the real one lacks, and can choose the wrong order."], "caution": "The crystal's structure or ground state is in some doubt; see the notes after the results.", "values": {"anisotropy_constant_MJ_per_m3": 0.21, "anisotropy_energy_meV_per_magnetic_atom": 0.098, "easy_axis": "c", "direction_is_clear_of_the_k_point_error": true, "orbital_moments_μB": {"spins along c": {"Au3": 0.012, "Au4": 0.013, "Au5": 0.008, "Au6": 0.011, "Au7": 0.007, "Au8": 0.012}, "spins along a": {"Au3": 0.012, "Au4": 0.013, "Au5": 0.009, "Au6": 0.011, "Au7": 0.009, "Au8": 0.013}}}, "structure": {"cell": {"a": 12.986, "c": 4.034}, "sites": [["Mn", "1a", 0, 0, 0], ["Mn", "4j", 0.2975, 0.3981, 0], ["Mn", "4k", 0.0502, 0.6517, 0.5], ["Au", "1c", 0.5, 0.5, 0], ["Au", "2e", 0, 0.5, 0], ["Au", "4j", 0.0986, 0.3027, 0], ["Au", "4j", 0.0987, 0.7989, 0], ["Au", "4j", 0.1994, 0.5997, 0], ["Au", "4k", 0.048, 0.1491, 0.5], ["Au", "4k", 0.1503, 0.4506, 0.5], ["Au", "4k", 0.2532, 0.2518, 0.5], ["Au", "4k", 0.3509, 0.5479, 0.5]], "relaxed_in": "r²SCAN", "starting_structure": "a measured one from the Crystallography Open Database"}, "ground_state": {"method": "r²SCAN", "program": "dft", "energy_above_hull_meV_per_atom": 6, "magnetic_order": "antiferromagnetic"}, "notes_on_the_results": {"notes": ["In the calculated order, spins are parallel out to 4.03 Å, and opposed in all of the Mn3–Mn3 pairs at 4.15 Å and in all of the Mn2–Mn2 pairs at 4.16 Å. An element's sites are numbered as they come in the structure. The real crystal's pattern can be another.", "Spin–orbit coupling is added to the collinear state by second variation. In r²SCAN the spin moments within atomic spheres are Mn1 ±4.30, Mn2 ±4.33, Mn3 ±4.31 μB.", "The easy axis is c. Spins at right angles to it, along a, cost 0.098 meV per magnetic atom more, so K = 0.209 MJ/m³, to within about 0.028 from the k-points and how they are summed.", "In meV per magnetic atom, the energy along a less that along c is made of +0.048 from spin–orbit coupling in second variation with smearing, −0.006 from removing the smearing and +0.057 from the dipolar fields between the atoms (without a sample's shape). Half the change in each element's spin–orbit energy is Mn −0.026, Au +0.077. That splits what two elements cause together equally between them, and would add up to the first part if second order were exact.", "Orbital moments are means over a site's atoms, projected on orthogonalised (Löwdin) atomic orbitals, in second variation, and positive where parallel to the atom's spin.", "The dipolar part is summed over the spin density of the run without spin–orbit coupling. It leaves out each atom's field on itself, taking an atom to be all the points that lie nearest to it. With touching spheres as the atoms, it would be +0.056 meV per magnetic atom, in place of +0.057.", "In its projected form, r²SCAN sees the spin density only along the direction that is being tested, so a tilt of the spins away from that direction has no exchange field. Symmetry lets the spins cant when they lie along some of these directions. The projected form leaves out the energy of that canting, which can exceed the whole anisotropy, and reverse its sign.", "The finest k-mesh has 756 points. The directions' energies are summed on it by tetrahedra, which have no smearing but converge more slowly with the k-mesh. The density, the spin and orbital moments and the elements' shares have a Gaussian smearing of 0.1 eV. The PAW data and the cutoff, of 528 eV, are the defaults of the DFT code.", "The remaining notes are on the crystal's structure and ground state.", "Its volume ends 7% larger than in the measured structure from which it began, which is beyond the usual error."]}, "run_times": {"this_property": ["r²SCAN single point (80 atoms, 28 k-points, spin-polarised): 2.3 min on 60 vCPUs (Intel Xeon).", "NumPy and SciPy, dipolar sum over the spin density: 98 s on 60 vCPUs (Intel Xeon).", "r²SCAN single point with force-theorem magnetic anisotropy, continued from the converged state, 3 runs (80 atoms, 28 k-points, spin-polarised): from 8.2 min to 54 min (756-point k-mesh for the non-self-consistent bands) on 60 vCPUs (Intel Xeon), summing to 93 min.", "Together these used 97 vCPU-hours."]}}